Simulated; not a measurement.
{"formula": "BaV2TeO8", "space_group": "P2_1/c", "property": "point defect", "of": {"defect": "V on Te's site"}, "method": {"name": "HSE06 supercell at one k-point, with the atoms held where r²SCAN left them after a search in PBEsol, and corrected for its size", "program": "VASP 6.6.1, with our DFT code for the band gap and the permittivities, and pydefect 0.10.1 for the correction"}, "notes": ["Charges from +1 to −1 were calculated, in a supercell of 96 atoms whose images lie 11.2 Å apart. There, at one mean-value k-point, away from Γ, VASP relaxed twelve defect structures with PBEsol, and then, with r²SCAN, the best at each charge that the defect held. A relaxation stops, often at its first step in the second functional, once it is predicted to gain under 4 meV more in the first or 8 meV in the second, and that gain is counted. One that runs out of steps may have up to 50 meV left. The size correction (after Kumagai and Oba) uses a static permittivity of 8 to 21 by axis.", "Where V has a partly filled d or f shell, its levels are less sure, since its structures and spins come from semilocal functionals, and a hybrid too can misplace such a shell.", "Only the nearest neighbours are listed, so longer bonds may be left out.", "In such a compound of V, HSE06's gap may be too wide as well as too narrow, and the levels' depths err with it.", "The remaining notes are on the crystal's structure and ground state.", "In our tests on thirteen oxides of pentavalent V, the gap in r²SCAN was from 13% narrower than the measured one to 30% wider, and more often wider."], "caution": "Some of these results are doubtful; see the notes after them.", "values": {"host_band_gap_eV": 3.88, "stable_charges": [1, 0, -1], "transition_levels": [{"charges": "+1/0", "above_valence_band_eV": 1.28, "below_conduction_band_eV": 2.6}, {"charges": "0/-1", "above_valence_band_eV": 2.3, "below_conduction_band_eV": 1.58}]}, "structure": {"cell": {"a": 9.675, "b": 5.625, "c": 14.302, "beta": 111.8}, "sites": [["Ba", "4e", 0.2533, 0.1867, 0.161], ["V", "4e", 0.0185, 0.1508, 0.3649], ["V", "4e", 0.494, 0.1595, 0.4124], ["Te", "4e", 0.2161, 0.6666, 0.4079], ["O", "4e", 0.0674, 0.1277, 0.2662], ["O", "4e", 0.0749, 0.6202, 0.937], ["O", "4e", 0.1043, 0.0994, 0.941], ["O", "4e", 0.1638, 0.6712, 0.1733], ["O", "4e", 0.3457, 0.6126, 0.5439], ["O", "4e", 0.3626, 0.1372, 0.8595], ["O", "4e", 0.3737, 0.543, 0.9543], ["O", "4e", 0.487, -0.0103, 0.6807]], "relaxed_in": "r²SCAN", "starting_structure": "a measured one from the Crystallography Open Database"}, "ground_state": {"method": "r²SCAN", "program": "our DFT code", "energy_above_hull_meV_per_atom": 3, "magnetic_order": "none"}, "notes_on_the_results": {"notes": ["VASP then ran HSE06 on three of the defect's structures and on the perfect cell, with the atoms held. Those are the states that were stable in r²SCAN or might become so, with any other spin that lay lowest in PBEsol but that neither of the two could hold, and the hybrid hasn't tested any other charge. The valence-band top is the perfect cell's highest level, moved by r²SCAN's step from its k-point to the true top, and the gap of 3.9 eV is HSE06's by our DFT code. These values leave out spin–orbit coupling, which hardly changes the ground state's gap.", "As the Fermi level rises through the gap, the defect's charge goes from +1 to 0, then −1. (+1/0) lies 1.28 eV above the valence-band top and 2.60 eV below the conduction-band bottom. (0/−1) lies 2.30 eV above the valence-band top and 1.58 eV below the conduction-band bottom.", "Counting from the valence-band top, the study from r²SCAN's energies, in the same gap, has (+1/0) at 1.65 eV; (0/−1) at 2.37 eV.", "At a charge of +1, it has 5 O at 1.70 to 1.93 Å, where Te had 4 O at 1.91 to 2.16 Å, and lies 0.6 Å off the site. At a charge of 0, with one unpaired electron and 83% of the atoms' spin on one V, it has 5 O at 1.76 to 1.99 Å, where Te had 4 O at 1.91 to 2.16 Å, and lies 0.5 Å off the site. At a charge of −1, with two unpaired electrons and 84% of the atoms' spin on two V, it has 5 O at 1.81 to 2.04 Å, where Te had 4 O at 1.91 to 2.16 Å, and lies 0.5 Å off the site.", "At a charge of −1, HSE06 leaves a force of 2.8 eV/Å, net of any in the perfect cell, on an atom, so that state might gain up to some tenths of an eV by relaxing."], "on_the_method": {"known_error": "This sort of defect wasn't checked systematically, but donors' levels deeper than 0.1 eV were 0.3 eV from measured ones on average, and anion vacancies' 0.5 eV."}}, "run_times": {"this_property": ["Our DFT code, r²SCAN single point (48 atoms, 12 k-points): 24 s on 4 vCPUs (AMD EPYC).", "Our DFT code, HSE06 single point with band energies (48 atoms, 12 k-points, bands at 1 k-point): 4.2 min on 32 vCPUs (AMD EPYC).", "Our DFT code, r²SCAN single point with band energies (48 atoms, 30 k-points, bands at 4 k-points): 15 s on 16 vCPUs (AMD EPYC).", "Our DFT code, r²SCAN DFPT Γ-point phonons, permittivity and Born charges with their ground state (48 atoms, 24 k-points, further k-points of its own for the field's response): 4.9 min on 16 vCPUs (AMD EPYC).", "pydefect, finite-size charge corrections, 13 runs: 2 to 3 s each on 4 vCPUs, summing to 31 s.", "Its runs, timed or not, include those on the perfect crystal, and the semilocal search for the defect's structures."]}}